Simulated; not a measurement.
{"formula": "Co2FeAl", "space_group": "P4/mmm", "property": "magnetic ground state among collinear orders", "method": {"name": "r²SCAN", "program": "dft", "known_error": "On metals of V to Ni other than oxides and halides in our tests, it told rightly whether a magnet has a net moment or is an antiferromagnet in 82 of 96, made strong magnets' net moments 14% too large on average, and gave moments to 13 of 22 that have no magnetic order. Its competing phases and elements may have used one too. Put on one zero, their energies agreed within 0.13 meV per atom in nine of ten, but about one magnetic run in fifty ended in another state."}, "notes": ["The moments are spins alone, and a site's is that within a sphere whose radius is about 0.4 of its atom's shortest bond.", "The polarisation is averaged over about 0.1 eV.", "Moments that are too large can reverse the polarisation's sign, as they do in iron.", "r²SCAN puts the magnetic metals Cr, Fe and Co too low in energy beside many of their compounds, so one that has been made can seem unstable, most of all where that element is among its competing phases.", "In our tests r²SCAN made most magnetic metals' net moments too large, a few by over half. A weak moment can be several times too large, and even a large one may not be real."], "caution": "Some of these results are doubtful; see the notes after them.", "structure": {"cell": {"a": 2.843, "c": 5.649}, "sites": [["Co", "2g", 0, 0, 0.241], ["Fe", "1c", 0.5, 0.5, 0], ["Al", "1d", 0.5, 0.5, 0.5]], "relaxed_in": "r²SCAN", "starting_structure": "a calculated one from the Open Quantum Materials Database"}, "values": {"magnetic_order": "ferromagnetic", "kind_of_order_is_decided_in_this_method": true, "net_moment_μB_per_formula_unit": 5.15, "magnetisation_T": 1.32, "site_moments_μB": {"Co": 1.33, "Fe": 3.0, "Al": -0.08}, "spin_polarisation_at_fermi_level_percent": 55, "list_of_orders": [{"order": "parallel spins", "energy_meV_per_magnetic_atom": 0}, {"order": "spins opposed in none of the Co–Fe pairs at 2.43 Å, none of the Co–Co pairs at 2.72 Å and all at 2.93 Å", "energy_meV_per_magnetic_atom": 8.5}, {"order": "spins opposed in 1/4 of the Co–Fe pairs at 2.43 Å, none of the Co–Co pairs at 2.72 Å and none at 2.93 Å", "energy_meV_per_magnetic_atom": 174}]}, "measured": ["Measured on CoFe0.5Al0.5 (Pm-3m): ordered moment 1.28 μB (film, 10 nm, for Co, 300 K, XMCD sum rules).", "Measured on CoFe0.5Al0.5 (Pm-3m): ordered moment 2.68 μB (film, 10 nm, for Fe, 300 K, XMCD sum rules).", "Measured on Co2FeAl (Fm-3m): saturation magnetisation 1.23 T (bulk).", "Measured on Co2FeAl (L2_1, Fm-3m): saturation moment per atom 1.23 μB.", "Measured on Co2FeAl (L2_1 Heusler, partly disordered, Fm-3m): saturation moment per atom 1.323 μB (SQUID magnetometry).", "Measured on FeCo2Al (Fm-3m): saturation moment per atom 1.35 μB (polycrystal, 4.2 K, SQUID magnetometry)."], "ground_state": {"method": "r²SCAN", "program": "dft", "energy_above_hull_meV_per_atom": 34}, "notes_on_the_results": {"notes": ["By their coarse meshes of k-points, the list's energies can be several meV off.", "The crystal lies 34 meV per atom above another structure of this formula, one from the Materials Project in space group Fm-3m.", "This is the lowest state found from 14 collinear starts. The list's distances and energies, per Co or Fe atom, are from rougher runs with fewer k-points, on the structure relaxed from parallel spins. With the two compared states relaxed and with the full k-points, the best other state lies 5.2 meV per Co or Fe atom higher. The list leaves out further states, from +260 up."]}}